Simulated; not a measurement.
{"formula": "La3Au4Al2", "space_group": "C2/m", "property": "surface energy and work function", "of": {"face": "(0 0 1)", "termination": "Au, with Al at 0.60 Å beneath it as cut"}, "method": {"name": "r²SCAN on a slab", "program": "dft", "known_error": "In our r²SCAN tests, work functions were 0.2 eV too low on average and up to 0.7 (37 faces of 16 crystals), and five elements' mean surface energies within 21% of measurement; compounds' are untested."}, "notes": ["The surface stress is rough: in our test on one face of a metal, it went from 0.8 to 1.9 N/m with the mesh and the thickness.", "The slab is bare and stoichiometric. A learned potential (PET-OMat) chose its cut and starting positions, from which r²SCAN relaxed it. A reconstruction may have been missed, and no other thickness was tried.", "The values leave out spin–orbit coupling."], "values": {"surface_energy_J_per_m2": 0.9, "work_function_eV": 3.39, "tensile_surface_stress_averaged_over_directions_N_per_m": 0.1, "outer_atoms_move_out_from_slab_middle_A": {"Au": -0.45}}, "structure": {"cell": {"a": 11.395, "b": 4.599, "c": 8.908, "beta": 113.46}, "sites": [["La", "2a", 0, 0, 0], ["La", "4i", 0.366, 0, 0.3107], ["Au", "4i", 0.095, 0, 0.4101], ["Au", "4i", 0.2851, 0, 0.9268], ["Al", "4i", 0.3348, 0, 0.6635]], "relaxed_in": "r²SCAN", "starting_structure": "a calculated one from the Open Quantum Materials Database", "slab": {"atoms": 18, "thickness_A": 16.3, "surface_cell": {"a": 4.6, "b": 6.14, "gamma": 112.0}}}, "ground_state": {"method": "r²SCAN", "program": "dft", "energy_above_hull_meV_per_atom": 4, "magnetic_order": "none"}, "notes_on_the_results": {"notes": ["The cut breaks 15.3 La–Au (3.28 Å), 7.6 Au–Al (2.77 Å), 7.6 La–Al (3.30 Å), 3.8 Au–Au (3.16 Å) and 3.8 La–La (3.54 Å) bonds per nm², for the two new faces together."]}, "run_times": {"this_property": ["The learned potential PET-OMat, first guess at the structure, which DFT may not use (9 atoms): 9 s on 4 vCPUs (AMD EPYC).", "The learned potential PET-OMat, screening and relaxations of candidate slabs, 3 runs (at most 112 atoms): from 37 s (1 face) to 3.6 min (16 faces) on 16 vCPUs (AMD EPYC), summing to 5.1 min.", "r²SCAN relaxation in a fixed cell, 3 runs (cell with vacuum, 6 steps): from 36 s (18 atoms, 64 k-points) to 2.6 min (27 atoms, 64 k-points) on 16 vCPUs, summing to 4.2 min.", "r²SCAN single point, 6 runs: from 49 s (9 atoms, 1,152 k-points) to 2.0 min (45 atoms, 35 k-points, cell with vacuum) on 16 vCPUs (Intel Xeon), summing to 7.7 min.", "Together these used 4.5 vCPU-hours.", "These runs were for 3 cuts of its faces together."]}}